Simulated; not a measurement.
{"formula": "CsRb2CdH5", "space_group": "I4/mcm", "property": "point defect", "of": {"defect": "interstitial H"}, "method": {"name": "HSE06 supercell at one k-point, with the atoms held where r²SCAN left them after a search in PBEsol, and corrected for its size", "program": "VASP 6.6.1, with our DFT code for the band gap and the permittivities, and pydefect 0.10.1 for the correction", "known_error": "Hydrogen's levels were 0.09 eV from measured ones on average in eight semiconductors, though in wide gaps it came out deep where a shallow state is also seen."}, "notes": ["Charges from +1 to −1 were calculated, in a supercell of 72 atoms whose images lie 11.4 Å apart. There, at one mean-value k-point, away from Γ, VASP relaxed 13 defect structures with PBEsol, and then, with r²SCAN, the best at each charge that the defect held. A relaxation stops, often at its first step in the second functional, once it is predicted to gain under 4 meV more in the first or 8 meV in the second, and that gain is counted. One that runs out of steps may have up to 50 meV left. The size correction (after Kumagai and Oba) uses a static permittivity of 7.4 to 8.1 by axis.", "Only its likeliest places were calculated, so a lower one may have been missed. Only the nearest neighbours are listed, so longer bonds may be left out.", "The remaining notes are on the crystal's structure and ground state.", "The gap in r²SCAN is typically 20 to 30% too narrow, by our tests."], "caution": "Some of these results are doubtful; see the notes after them.", "structure": {"cell": {"a": 8.079, "c": 12.334}, "sites": [["Cs", "4a", 0, 0, 0.25], ["Rb", "8h", 0.1804, 0.6804, 0], ["Cd", "4b", 0, 0.5, 0.25], ["H", "4c", 0, 0, 0], ["H", "16l", 0.1269, 0.6269, 0.3413]], "relaxed_in": "r²SCAN", "starting_structure": "a calculated one from the Alexandria database"}, "values": {"host_band_gap_eV": 3.79, "stable_charges": [1, -1], "transition_levels": [{"charges": "+1/-1", "above_valence_band_eV": 2.6, "below_conduction_band_eV": 1.18}]}, "ground_state": {"method": "r²SCAN", "program": "our DFT code", "energy_above_hull_meV_per_atom": 0, "magnetic_order": "none"}, "notes_on_the_results": {"notes": ["VASP then ran HSE06 on three of the defect's structures and on the perfect cell, with the atoms held. Those are the states that were stable in r²SCAN or might become so, and the hybrid hasn't tested any other charge. The valence-band top is the perfect cell's highest level, moved by r²SCAN's step from its k-point to the true top, and the gap of 3.8 eV is HSE06's by our DFT code.", "As the Fermi level rises through the gap, the defect's charge goes from +1 to −1. (+1/−1) lies 2.60 eV above the valence-band top and 1.18 eV below the conduction-band bottom. It takes more than one electron at once (negative U), and there the charge 0 lies 0.40 eV higher.", "Counting from the valence-band top, the study from r²SCAN's energies, in the same gap, has (+1/−1) at 2.57 eV.", "At a charge of −1, it has 1 Cd at 1.94 Å, 1 Rb at 2.51 Å and 2 Cs at 2.86 Å. At a charge of +1, it has 1 H at 0.76 Å.", "HSE06 often makes so wide a gap too narrow, by a few tenths of an eV or, in the widest, by over 2 eV, so levels may lie further from one edge or both than is given, and one just inside the true gap may be missed."]}, "run_times": {"this_property": ["Our DFT code, r²SCAN single point (18 atoms, 3×3×3 k-mesh): 7 s on 4 vCPUs (Intel Xeon).", "Our DFT code, HSE06 single point with band energies (18 atoms, 16 k-points, bands at 1 k-point): 44 s on 16 vCPUs (Intel Xeon).", "Our DFT code, r²SCAN single point with band energies (18 atoms, 75 k-points, bands at 4 k-points): 11 s on 4 vCPUs (Intel Xeon).", "Our DFT code, r²SCAN DFPT Γ-point phonons, permittivity and Born charges with their ground state (18 atoms, 3×3×3 k-mesh, further k-points of its own for the field's response): 42 s on 16 vCPUs (Intel Xeon).", "pydefect, finite-size charge corrections, 16 runs: 1 to 2 s each on 4 vCPUs, summing to 28 s.", "Its runs, timed or not, include those on the perfect crystal, and the semilocal search for the defect's structures."]}}